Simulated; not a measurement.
{"formula": "Bi2WO6", "space_group": "C2/m", "property": "band gap under pressure", "method": {"name": "r²SCAN, from cells of slightly less and more volume with the shape and atoms relaxed, at 0 K", "program": "dft", "known_error": "In our tests of r²SCAN on nine mostly stiff crystals without moments, the gap's dE/d ln V was on average 1.0 eV from the measured one and its dE/dP 7 meV per GPa, though a soft crystal's error per GPa can be many times that."}, "notes": ["The slopes leave out spin–orbit coupling, which can change them.", "The remaining notes are on the crystal's structure and ground state.", "A real form can lie above another if it is made at high pressure or temperature. DFT can also misrank two forms, as r²SCAN puts rutile above anatase, and hcp Co above bcc.", "With spin–orbit coupling a gap in r²SCAN is usually too narrow, so it needn't be nearer the real one than the gap without."], "caution": "Some of these results are doubtful; see the notes after them.", "values": {"gap_slope_with_pressure_meV_per_GPa": -23.8, "gap_slope_with_log_volume_eV": 2.59, "least_direct_gap_slope_with_log_volume_eV": 3.1, "hydrostatic_bulk_modulus_GPa": 109}, "structure": {"cell": {"a": 16.207, "b": 3.809, "c": 8.246, "beta": 102.11}, "sites": [["Bi", "4i", 0.167, 0, 0.0697], ["Bi", "4i", 0.1799, 0, 0.6035], ["W", "4i", 0.4967, 0, 0.2961], ["O", "4i", 0.0062, 0, 0.6852], ["O", "4i", 0.2318, 0, 0.3647], ["O", "4i", 0.2526, 0, 0.8819], ["O", "4i", 0.3917, 0, 0.1614], ["O", "4i", 0.422, 0, 0.4898], ["O", "4i", 0.4288, 0, 0.8328]], "relaxed_in": "r²SCAN", "starting_structure": "a calculated one from the Materials Project"}, "ground_state": {"method": "r²SCAN", "program": "dft", "energy_above_hull_meV_per_atom": 22, "band_gap_eV": 2.4, "band_gap_with_spin_orbit_eV": 2.29, "magnetic_order": "none"}, "notes_on_the_results": {"notes": ["With 2% less and more volume (steps of 0.02 in ln V), and the shape and atoms relaxed, the pressure changes by +2.27 and −2.08 GPa, which is a bulk modulus of 109 GPa. Each 1% of volume changes a by 0.55%, b by 0.08% and c by 0.40%, and the angles too.", "The r²SCAN gap changes by −52 meV when squeezed and by +52 meV when stretched, so dE/d ln V is 2.59 eV and dE/dP is −23.8 meV per GPa.", "The least direct gap changes by −62 meV when squeezed and by +62 meV when stretched, so its dE/d ln V is 3.10 eV and its dE/dP is −28.5 meV per GPa.", "A small strain leads to a lower energy, so the structure may be unstable, and these results are for it with its symmetry kept.", "The remaining notes are on the crystal's structure and ground state.", "The crystal lies 22 meV per atom above another structure of this formula, a measured one (COD 2108252) in space group Pca2_1.", "Without spin–orbit coupling, a wide gap in r²SCAN of an oxide of Bi is typically within about 10% of the measured edge of absorption."]}, "run_times": {"this_property": ["r²SCAN relaxation in a fixed cell, 9 runs (18 atoms, 160 k-points): from 19 s (4 steps) to 2.4 min (6 steps) on 16 vCPUs, summing to 13 min.", "r²SCAN single point with band energies (18 atoms, 36 k-points, bands at 49 k-points): 14 s on 16 vCPUs (Intel Xeon).", "r²SCAN single point with band energies, 2 runs (18 atoms, 36 k-points, bands at 31 k-points): 21 s each on 4 vCPUs (Intel Xeon).", "Together these used 3.6 vCPU-hours."]}}